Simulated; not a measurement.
{"material": "amorphous Zr₅₄Cu₂₈Al₁₈", "nominal_atomic_percent": {"Al": 18.0, "Cu": 28.0, "Zr": 54.0}, "how_its_cells_were_made": "The learned potential PET-MAD-S 1.6 cooled 6 melts of about 100 atoms (starting temperature 2100 to 2300 K) at 24 to 26 K/ps, with its pressure corrected to DFT's, to 45% of their starting temperature, and then to 300 K in a few ps. VASP, in r²SCAN at one k-point, without spin, then relaxed each glass's atoms and volume at 0 K. So fast a quench leaves more disorder than a real glass has, and the composition may really crystallise or unmix.", "cell": "Number 3 of 6. One cell's values scatter about the glass's.", "atoms_in_the_cell": {"Al": 18, "Cu": 28, "Zr": 54}, "structure": {"method": "A learned potential's quench, relaxed in r²SCAN by VASP.", "cubic_cell_side_angstrom": 12.321, "positions_angstrom": {"Al": [[4.66, 3.49, 8.18], [7.95, 0.69, 10.89], [11.63, 6.65, 1.48], [9.89, 4.69, 0.95], [10.24, 10.77, 8.42], [6.85, 9.87, 6.51], [7.29, 7.35, 5.61], [2.85, 0.03, 5.85], [4.89, 11.57, 1.8], [7.61, 8.6, 0.8], [2.88, 4.07, 3.04], [7.73, 2.67, 0.58], [9.31, 4.6, 10.68], [9.5, 10.33, 5.97], [5.36, 0.75, 9.43], [2.95, 1.38, 8.29], [1.26, 6.41, 6.95], [6.93, 7.95, 10.45]], "Cu": [[6.74, 9.93, 8.99], [10.45, 11.97, 0.32], [5.1, 3.51, 3.77], [3.94, 2.72, 10.38], [12.06, 2.06, 8.96], [11.46, 6.3, 5.71], [9.66, 7.85, 5.62], [0.43, 7.74, 11.88], [3.56, 5.65, 7.55], [7.11, 3.11, 7.53], [12.24, 0.04, 10.92], [10.71, 9.33, 4.03], [1.07, 2.6, 3.96], [2.69, 4.54, 11.54], [5.44, 9.32, 2.01], [1.02, 5.1, 4.29], [3.34, 8.11, 2.59], [0.88, 8.78, 1.72], [0.97, 1.52, 6.4], [0.11, 7.46, 9.33], [11.4, 1.59, 4.35], [4.29, 8.99, 9.98], [10.19, 0.39, 9.66], [2.78, 0.0, 0.75], [2.01, 9.37, 8.97], [7.77, 12.01, 5.31], [0.7, 10.83, 0.36], [2.83, 2.58, 1.01]], "Zr": [[7.79, 12.3, 8.01], [6.75, 1.3, 3.16], [5.78, 10.71, 11.39], [4.78, 7.38, 0.09], [10.6, 9.43, 1.24], [0.25, 11.33, 5.02], [8.96, 5.14, 6.1], [0.37, 3.68, 1.47], [1.44, 2.13, 11.17], [5.44, 1.45, 6.29], [6.79, 3.17, 10.22], [9.54, 2.82, 8.47], [2.44, 10.57, 3.16], [2.92, 3.35, 5.88], [11.87, 8.94, 7.05], [8.9, 10.27, 10.96], [7.76, 9.56, 3.65], [12.2, 5.0, 11.18], [2.78, 11.65, 10.42], [11.77, 3.67, 6.28], [4.46, 10.92, 7.84], [0.71, 11.81, 8.17], [10.59, 0.59, 6.61], [7.57, 5.71, 8.68], [8.64, 2.3, 5.37], [0.67, 7.86, 4.17], [7.76, 11.73, 1.13], [5.84, 4.84, 5.91], [5.22, 1.3, 12.28], [10.61, 2.21, 11.71], [9.79, 11.8, 3.4], [5.98, 6.56, 2.86], [9.95, 7.36, 11.23], [9.83, 2.05, 2.4], [2.95, 9.5, 0.15], [5.21, 11.36, 4.61], [5.01, 4.18, 0.94], [5.0, 5.52, 10.15], [2.46, 6.95, 10.11], [2.14, 6.22, 1.25], [3.41, 1.25, 3.3], [3.39, 6.25, 4.76], [9.2, 7.0, 2.94], [11.93, 9.77, 10.4], [0.37, 0.66, 1.82], [8.94, 8.32, 8.26], [4.93, 8.63, 4.74], [7.76, 4.28, 3.15], [10.83, 5.74, 8.42], [5.24, 7.74, 7.81], [1.64, 4.05, 8.68], [10.79, 4.73, 3.62], [2.37, 9.45, 6.31], [7.29, 5.69, 0.08]]}}, "density": {"method": "The volume that VASP's r²SCAN gave after the learned potential's quench.", "known_error": "Against 31 measured amorphous metals it was 3% high on average, and its root-mean-square error in a change was 9%.", "g_per_cm3": 6.38}, "resistivity": {"method": "Calculated by the Kubo–Greenwood formula, in r²SCAN without spin, by our plane-wave PAW DFT code, at 500 eV on a shifted 3×3×3 mesh. The formula's delta function is broadened to a half-width of 0.1 eV at 1/e of its height. The conductivity is averaged over the axes. The structure is VASP's relaxed one, with no thermal motion, so the temperature enters only by the Fermi function. Spin–orbit coupling, localisation beyond the cell, and a real sample's impurities, voids and surfaces are left out.", "known_error": "It narrowly missed our bar on 93 measured amorphous metals with under 40% of Mn, Fe and Co. It was about 10% low on average, and the root-mean-square error of the logarithm was 26% (32% among films), against 53% for one constant. By a split made afterwards, the 71 that are based on transition metals give 21% against 28%, with 83% of clearly different pairs in the right order, where our bar is 85%. All ten that measure over 300 µΩ cm came out at 0.4 to 0.7 of that. Only one of the 93 held nitrogen, and none was a boride or phosphide of an early transition metal.", "at_300_k_microohm_cm": 175.0, "at_other_broadenings_microohm_cm": {"0.05 eV": 176.0, "0.2 eV": 169.0, "0.4 eV": 164.0}, "notes_on_the_results": {"cautions": ["Among the checked alloys that were calculated at 100 to 200 µΩ cm, one constant did as well as this method (22%), so a small difference from another such alloy may not be real."]}}, "density_of_states": {"method": "Our sums over the same levels, in r²SCAN without spin, by our plane-wave PAW DFT code, each broadened by exp(−x²/s²) with s = 0.15 eV, and counting both spins.", "known_error": "It wasn't checked against measurements. A measured Sommerfeld coefficient is larger than the bare one, by the electrons' coupling to vibrations and spins.", "at_the_fermi_level_per_ev_and_atom": 0.86}, "run_times": ["r²SCAN ground state and Kubo–Greenwood sums in our DFT code (100 atoms): 374 s on 16 vCPUs (AMD EPYC)."]}